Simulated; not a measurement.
{"title": "HCl adding across the Sn–O back bond of (*O)₃SnF, on α-cristobalite SiO₂(101) with 4.9 single silanols per nm²", "sort": "addition across a back bond", "process": "chemical etching, by neutral molecules or atoms in a vacuum, with no ions, light or solvent", "equation": "(*O)₃SnF + HCl(g) → (*O)₂SnClF···*OH", "notation": "A star marks an atom that is bound to the rest of the solid, a dot a dangling bond, and (g) one molecule or atom in the gas.", "surface": "α-cristobalite SiO₂(101) with 4.9 single silanols per nm². Sn took the place of the reacting Si atom. On the reacting Sn atom, F took the place of OH.", "molecules": ["HCl, hydrogen chloride"], "series": [{"series": "A molecule breaks one of a surface atom's bonds (the proton's relay: none; the surface: α-cristobalite SiO₂(101) with 4.9 single silanols per nm²; the site: 1; the bond: to *O (a back bond); the atom's end groups: F; the atom's bonds to the solid: 3; the reacting element: Sn)", "what_changes": "the etchant", "here": "HCl"}, {"series": "A molecule breaks one of a surface atom's bonds (the etchant: HCl; the proton's relay: none; the surface: α-cristobalite SiO₂(101) with 4.9 single silanols per nm²; the site: 1; the bond: to *O (a back bond); the atom's end groups: F; the atom's bonds to the solid: 3)", "what_changes": "the reacting element", "here": "Sn"}, {"series": "A molecule breaks one of a surface atom's bonds (the etchant: HCl; the proton's relay: none; the surface: α-cristobalite SiO₂(101) with 4.9 single silanols per nm²; the site: 1; the atom's end groups at first: F; the reacting element: Sn; the kind of bond: one to the solid; the earlier steps' gas: HF)", "what_changes": "the number of earlier steps on that atom", "here": "0, (*O)₃SnF, bond to *O (a back bond)"}], "method": {"slab": "The slab was cut from the bulk crystal, with two sheets of tetrahedra. Its lowest layers are held at the bulk's places, and their cut bonds are capped with H. Its top was annealed with the learned potential PET-MAD-S 1.6, and r²SCAN+rVV10 then chose among several forms. For this record DFT relaxed all but the 40 held atoms of the slab's 111 (SnSi₃₁H₁₅O₆₃F), in a periodic cell of 12.86 by 12.86 Å at 99° (1.63 nm²) that is 22.5 Å high. The cell's sides and the held atoms' places were set beforehand, with our DFT code, another plane-wave PAW code.", "dft": "Plane-wave PAW DFT in VASP 6.6.1, with a cutoff of 500 eV, the Γ point alone, Gaussian smearing of 0.01 eV and a dipole correction. Each gas is one molecule in a box, at the same cutoff. The PAW datasets are VASP's Cl_h, F_GW_new, H_GW, O_GW_new, Si and Sn_d, whose projectors are applied in real space on slabs. Structures were converged on r²SCAN+rVV10's own forces, to 0.03 eV/Å unless a doubt says otherwise, by our optimiser, in which a learned potential only chooses the next point. Each energy is then a single point from a fresh start, with its total moment held at a whole number. Where a closed shell on a slab had orbitals that polarise easily, or a narrow gap, a start with opposed moments was tried too, and a triplet if that won, if the gap was narrow or, in r²SCAN+rVV10, if one atom had filled and empty levels close together. A molecule with a small gap was tried at other total moments. Other methods began from r²SCAN+rVV10's moments, and on a slab kept an open shell's total. The lowest state is given, and that search can miss a lower one. The values in HSE06-D3(BJ), rev-vdW-DF2 and RPBE are such single points on r²SCAN+rVV10's structures, and not those methods' own minima or saddles. RPBE has no dispersion term, so can put a state that dispersion binds, as it does a large adsorbed molecule, far too high. Short launches in RPBE start each run, seed its spins, and print the charges of r²SCAN+rVV10's orbitals, which they then hold still. Their energies and forces, of which VASP can warn, aren't used. HSE06's exact exchange is on VASP's coarser grid (PRECFOCK = Fast), which by an estimate puts about 1% of such cases off by 0.02 to 0.05 eV, or over 10% of a small value.", "search": "Paths were searched with the potential PET-MAD (PET-MAD-S 1.6, learned from r²SCAN without spin), with D3(BJ) added. From 3 choices of reacting atoms it relaxed 198 poses with the bonds half made, tried to climb from 27 of them to saddles, and drove the bonds from 16 other starts, and found 37 paths, repeats included. 6 of the lowest paths were then tried in DFT. The record gives one that runs downhill from the gas if there is one, and otherwise the lowest, preferring those without side reactions. Each saddle has a negative curvature in DFT, and was followed down on both sides. A lower path, or another reaction altogether, may exist. Any barrier between the gas and the path's start wasn't searched for in DFT. Beside those counts, a second search from 34 new starts, with another learned potential, offered DFT two further paths. The lowest product was also sought by a second search, from new starts.", "clusters": "A value “on a cluster” is the slab's in HSE06-D3(BJ), plus the named method's less HSE06-D3(BJ)'s on H6ClFO3SiSn, which is cut from each structure around the reacting atoms, with H on its 5 cut bonds. A gas is its own cluster. Those runs are PySCF's, all-electron and scalar-relativistic (X2C), with density fitting and no counterpoise correction. The functionals are in x2c-TZVPPall with added diffuse functions, and the VV10 and rVV10 terms are evaluated on densities that were converged without them. CCSD(T) is on restricted Hartree–Fock orbitals in x2c-TZVPPall, with a frozen core, and without the empty natural orbitals that MP2 and HSE06 hardly fill. MP2 adds those orbitals and the step to x2c-QZVPPall with diffuse functions, without extrapolating. Whatever the cluster leaves out, such as most of a molecule's binding by dispersion, stays the hybrid's. As a test of the cut, the change from r²SCAN+rVV10 to HSE06-D3(BJ) in the barrier differs by 0.03 eV between cluster and slab, or 14% of that value. In six steps of deposition, ωB97M-V's values on a cluster lay a mean 0.07 eV (6%) from its values on the whole slab in our DFT code, mostly binding more, and 0.19 eV (25%) for one adsorption.", "zero_point_terms": "They are harmonic, from the vibrations of 8 atoms at and around the reacting bonds, with all the others held. DFT's are from central differences of 0.03 Å, which soften the turning of an X–H, so that a free H₂'s or HF's reads up to about 200i cm⁻¹. "}, "known_errors": ["Where 17 saddles from the same search were set against experiments, mostly for small molecules on silicon and metals, r²SCAN+rVV10's energy from the gas was off by 0.38 eV on average (70% of their mean size), and too low in 16. Against seven measured activation energies of eliminations from silanes, halodisilanes and germanes in the gas, r²SCAN+rVV10 with zero-point terms was off by 0.18 eV on average (8%), and missed our mark on the changes between like reactions (0.28 eV off, or about 100% of their mean size). On those molecules ωB97M-V (7%) and CCSD(T) (5%) met our marks. The highest step of one atom's removal didn't predict the measured activation energies of eight whole etches of Si and SiO₂, and missed our mark. Three of those, all by halogens or their atoms, had a stage for which no path to a stable product was found, and the other five were off by 0.8 eV on average (about 80%). These checks, and any counts of repeated searches, are from calculations in our DFT code, another code. The quickest 26 of 28 steps that were searched afresh in both codes had the same sort of outcome, though in one a search found only a part of the path. Their r²SCAN+rVV10 barriers and other energies differed by a mean 0.018 eV (under 2%), and by at most 0.05 eV but for two reaction energies (0.13 and 0.28 eV), whose searches probably found different products. The other 2 weren't compared.", "In a random 44 steps with a whole barrier, a harder search from another seed moved that by a mean 0.04 eV (3%), and lowered no highest saddle by over 0.05 eV, but in two it found only a barrier 0.3 or 0.5 eV (5 or 48%) higher. Of eight with a partial or stray path, it lowered one by 1.05 eV (75% of those barriers' mean). Of 11 with no barrier, it gave a saddle in one. ", "Energies are electronic ones, extrapolated to no smearing, with no zero-point, thermal or entropy terms and no spin–orbit coupling. They hold for this slab and coverage, and the slab's size wasn't varied for this case."], "reacting_bonds": {"mechanism_searched": "The reacting Sn atom gains Cl, and its O gains H. The learned potential found no product in which those two stay apart, so they may keep a dative bond (···).", "site_and_mechanism": "directly", "bonds_to_form": ["Sn81–Cl112", "O85–H113"], "bonds_to_break": ["Cl112–H113"], "bonds_free_to_break_or_stay": ["Sn81–O85"]}, "outcome": "One saddle was found on the path.", "values": [{"quantity": "barrier", "definition": "The energy of the saddle less that of the adsorbed complex. The path itself starts 0.07 eV above the latter, and no barrier between those two was calculated.", "eV": {"r²SCAN+rVV10": 0.22, "CCSD(T) on a cluster": 0.44, "HSE06-D3(BJ)": 0.31, "rev-vdW-DF2": 0.24, "RPBE": 0.33, "ωB97M-V on a cluster": 0.38}, "agreement": "The slab's 3 methods with dispersion span 0.09 eV, or 41% of r²SCAN+rVV10's value.", "zero_point_term_to_add_eV": {"r²SCAN+rVV10": -0.04}}, {"quantity": "saddle's energy from the gas", "definition": "The energy of the saddle less that of the reactants apart. It's negative where the saddle lies below the gas's level.", "eV": {"r²SCAN+rVV10": -0.28, "CCSD(T) on a cluster": -0.03, "HSE06-D3(BJ)": -0.18, "rev-vdW-DF2": -0.23, "RPBE": 0.19, "ωB97M-V on a cluster": -0.1}, "agreement": "The slab's 3 methods with dispersion agree on the sign, and span 0.10 eV, or 36% of r²SCAN+rVV10's value. RPBE, without dispersion, has the opposite sign to r²SCAN+rVV10.", "zero_point_term_to_add_eV": {"r²SCAN+rVV10": 0.01}}, {"quantity": "reverse barrier", "definition": "The energy of the saddle less that of the path's end.", "eV": {"r²SCAN+rVV10": 0.83, "CCSD(T) on a cluster": 0.89, "HSE06-D3(BJ)": 0.86, "rev-vdW-DF2": 0.74, "RPBE": 0.72, "ωB97M-V on a cluster": 0.92}, "agreement": "The slab's 3 methods with dispersion span 0.12 eV, or 14% of r²SCAN+rVV10's value.", "zero_point_term_to_add_eV": {"r²SCAN+rVV10": -0.14}}, {"quantity": "adsorption energy", "definition": "The energy of the adsorbed complex less that of the reactants apart. It's negative where the gas binds, before it reacts. Only places near the reacting sites were searched.", "eV": {"r²SCAN+rVV10": -0.5, "CCSD(T) on a cluster": -0.48, "HSE06-D3(BJ)": -0.49, "rev-vdW-DF2": -0.47, "RPBE": -0.13, "ωB97M-V on a cluster": -0.48}, "agreement": "The slab's 3 methods with dispersion agree on the sign, and span 0.03 eV, or 6% of r²SCAN+rVV10's value. RPBE, without dispersion, has the same sign as r²SCAN+rVV10.", "zero_point_term_to_add_eV": {"r²SCAN+rVV10": 0.06}}, {"quantity": "reaction energy", "definition": "The energy of the path's end less that of the reactants apart. It's negative where the step releases energy. The product is the minimum in which this path ends, and may not be the lowest.", "eV": {"r²SCAN+rVV10": -1.12, "CCSD(T) on a cluster": -0.92, "HSE06-D3(BJ)": -1.03, "rev-vdW-DF2": -0.96, "RPBE": -0.53, "ωB97M-V on a cluster": -1.02}, "agreement": "The slab's 3 methods with dispersion agree on the sign, and span 0.16 eV, or 14% of r²SCAN+rVV10's value. RPBE, without dispersion, has the same sign as r²SCAN+rVV10.", "zero_point_term_to_add_eV": {"r²SCAN+rVV10": 0.15}}, {"quantity": "reaction energy to the lowest product found", "definition": "The same equation's energy, to the lowest product of a separate search over sites and conformers, which a learned potential proposed and DFT relaxed. No path to that product was calculated. This case's series take this value. Its route or site: directly. In it O57 is bonded to H113, Si53 and Sn81; Sn81 is bonded to O85, O78, F111, O57 and Cl112; Cl112 is bonded to Sn81; H113 is bonded to O57.", "eV": {"r²SCAN+rVV10": -1.3, "HSE06-D3(BJ)": -1.2, "rev-vdW-DF2": -1.13, "RPBE": -0.71}, "agreement": "The slab's 3 methods with dispersion agree on the sign, and span 0.17 eV, or 13% of r²SCAN+rVV10's value. RPBE, without dispersion, has the same sign as r²SCAN+rVV10."}], "rate_constants": {"about": "log₁₀ of rates in s⁻¹ over one saddle at one site, by harmonic transition-state theory. Each takes its method's energies, and r²SCAN+rVV10's quantum vibrations of the atoms that the zero-point terms cover, with those under 50 cm⁻¹ raised to that. The spread is that of the methods with dispersion. It isn't the whole error, since tunnelling, other paths, anharmonic motion and the other atoms' entropy are left out. None is given where a barrier is too low for the theory, or from a molecule that the method binds by under 3kT. They haven't been checked against measurements, and aren't rates of growth or etching.", "tables": [{"of": "From the gas over the saddle. It's for a free site and an ideal gas at 1 Torr, and holds while adsorbed molecules mostly desorb again. None is given where they would mostly fill the site.", "rates": [{"celsius": 25, "log10_per_second": {"r²SCAN+rVV10": null, "CCSD(T) on a cluster": 3.0, "HSE06-D3(BJ)": null, "rev-vdW-DF2": null, "RPBE": -0.9, "ωB97M-V on a cluster": 4.1}}, {"celsius": 250, "log10_per_second": {"r²SCAN+rVV10": null, "CCSD(T) on a cluster": 2.7, "HSE06-D3(BJ)": 4.1, "rev-vdW-DF2": 4.6, "RPBE": 0.5, "ωB97M-V on a cluster": 3.4}}, {"celsius": 600, "log10_per_second": {"r²SCAN+rVV10": 4.1, "CCSD(T) on a cluster": 2.7, "HSE06-D3(BJ)": 3.5, "rev-vdW-DF2": 3.8, "RPBE": 1.4, "ωB97M-V on a cluster": 3.1}, "spread_in_decades": 1.4}]}, {"of": "From the adsorbed complex over the saddle. The molecule can desorb instead, so this doesn't rank gases by how readily they react.", "rates": [{"celsius": 25, "log10_per_second": {"r²SCAN+rVV10": 9.2, "CCSD(T) on a cluster": 5.4, "HSE06-D3(BJ)": 7.6, "rev-vdW-DF2": 8.7, "RPBE": 7.3, "ωB97M-V on a cluster": 6.5}, "spread_in_decades": 3.8}, {"celsius": 250, "log10_per_second": {"r²SCAN+rVV10": 10.4, "CCSD(T) on a cluster": 8.3, "HSE06-D3(BJ)": 9.5, "rev-vdW-DF2": 10.2, "RPBE": null, "ωB97M-V on a cluster": 8.9}, "spread_in_decades": 2.1}, {"celsius": 600, "log10_per_second": {"r²SCAN+rVV10": 11.1, "CCSD(T) on a cluster": 9.8, "HSE06-D3(BJ)": 10.5, "rev-vdW-DF2": 11.0, "RPBE": null, "ωB97M-V on a cluster": 10.2}, "spread_in_decades": 1.3}]}, {"of": "Backwards from the path's end over the saddle.", "rates": [{"celsius": 25, "log10_per_second": {"r²SCAN+rVV10": 1.0, "CCSD(T) on a cluster": 0.1, "HSE06-D3(BJ)": 0.6, "rev-vdW-DF2": 2.6, "RPBE": 2.9, "ωB97M-V on a cluster": -0.5}, "spread_in_decades": 3.1}, {"celsius": 250, "log10_per_second": {"r²SCAN+rVV10": 6.2, "CCSD(T) on a cluster": 5.6, "HSE06-D3(BJ)": 5.9, "rev-vdW-DF2": 7.1, "RPBE": 7.2, "ωB97M-V on a cluster": 5.3}, "spread_in_decades": 1.8}, {"celsius": 600, "log10_per_second": {"r²SCAN+rVV10": 8.9, "CCSD(T) on a cluster": 8.6, "HSE06-D3(BJ)": 8.8, "rev-vdW-DF2": 9.5, "RPBE": 9.6, "ωB97M-V on a cluster": 8.4}, "spread_in_decades": 1.1}]}]}, "states": {"about": "All of these are r²SCAN+rVV10's, unless a key names another method. An atom's number is its place in the cell, and a bonded neighbour is any atom within about 1.3 times the sum of the covalent radii, which at a saddle can be a mere contact. Energies count from the surface before the step, with any arriving gas far away. An imaginary wavenumber is from DFT's curvature along a direction that the optimiser's model gave, so its size is roughly a lower limit. Stiff vibrations are the harmonic ones above 1300 cm⁻¹, of the atoms around the reacting bonds alone. A slab's gap and edges are those of the whole thin slab at its k-points, surface states and underside included, so they aren't the material's own. Where a molecule has no bound empty level, its LUMO is a state of its box. The dipole is the whole cell's, and is positive where its positive end is on top. Bader's charges are from VASP's smooth valence density, in basins that critic2 found, and in tests lay up to 0.23 e from those of our DFT code (about 6% of Si's, and 10% of H's). ", "in_order": [{"state": "the surface before the step", "is": "a minimum", "lengths_Å": {"Sn81–O85": 1.92}, "bonded_neighbours_Å": {"Sn81": "F111 1.90, O85 1.92, O57 1.93, O78 1.93", "O85": "Si61 1.61, Sn81 1.92"}, "bader_charges_e": {"Sn81": 2.56, "O85": -1.42}, "gap_eV": {"r²SCAN+rVV10": 4.96, "HSE06-D3(BJ)": 6.2}, "band_edges_from_the_vacuum_eV": {"r²SCAN+rVV10": {"highest_filled": -8.28, "lowest_empty": -3.32}, "HSE06-D3(BJ)": {"highest_filled": -9.18, "lowest_empty": -2.97}}, "dipole_e_Å": -0.09, "angles_deg": {"Sn81–O85–Si61": 134}}, {"state": "the arriving gas", "is": "a molecule of HCl", "lengths_Å": {"Cl112–H113": 1.28}, "stiff_vibrations_per_cm": [2979], "bonded_neighbours_Å": {"Cl112": "H113 1.28", "H113": "Cl112 1.28"}, "bader_charges_e": {"Cl112": -0.3, "H113": 0.3}, "homo_lumo_gap_eV": {"r²SCAN+rVV10": 7.79, "HSE06-D3(BJ)": 8.3}}, {"state": "the adsorbed complex", "is": "a minimum off the path, the lowest that was found with the gas whole, which may lie at another site", "energy_eV": -0.5, "lengths_Å": {"Cl112–H113": 1.31, "H113–O97": 1.79, "Cl112–H102": 2.32}, "stiff_vibrations_per_cm": [2529], "bonded_neighbours_Å": {"O97": "H101 0.97, Si73 1.64", "H102": "O98 0.97", "Cl112": "H113 1.31", "H113": "Cl112 1.31"}, "bader_charges_e": {"O97": -1.48, "H102": 0.65, "Cl112": -0.4, "H113": 0.4, "sum over the atoms from the gas": 0.0}, "gap_eV": {"r²SCAN+rVV10": 4.82, "HSE06-D3(BJ)": 5.89}, "dipole_e_Å": -0.26}, {"state": "the path's start", "is": "a minimum", "energy_eV": -0.43, "lengths_Å": {"Sn81–Cl112": 2.97, "O85–H113": 3.4, "Cl112–H113": 1.3, "Sn81–O85": 1.92}}, {"state": "the saddle", "is": "a saddle", "energy_eV": -0.28, "lengths_Å": {"Sn81–Cl112": 2.68, "O85–H113": 1.47, "Cl112–H113": 1.4, "Sn81–O85": 1.99}, "angles_deg": {"H113–Cl112–Sn81": 63, "O85–Sn81–Cl112": 69, "Cl112–H113–O85": 141, "Sn81–O85–H113": 87}, "imaginary_wavenumber_per_cm": 269, "stiff_vibrations_per_cm": [1717], "bonded_neighbours_Å": {"Sn81": "O78 1.93, O57 1.94, O85 1.99, F111 1.93, Cl112 2.68", "O85": "Si61 1.64, Sn81 1.99", "Cl112": "H113 1.40, Sn81 2.68", "H113": "Cl112 1.40"}, "bader_charges_e": {"Sn81": 2.55, "O85": -1.41, "Cl112": -0.45, "H113": 0.48, "sum over the atoms from the gas": 0.03}, "gap_eV": {"r²SCAN+rVV10": 4.5, "HSE06-D3(BJ)": 5.74}, "dipole_e_Å": -0.02}, {"state": "the path's end", "is": "a minimum", "energy_eV": -1.12, "lengths_Å": {"Sn81–Cl112": 2.33, "O85–H113": 0.97, "Cl112–H113": 2.35, "Sn81–O85": 2.21}, "stiff_vibrations_per_cm": [3617], "bonded_neighbours_Å": {"Sn81": "O57 1.93, O78 1.94, O85 2.21, F111 1.98, Cl112 2.33", "O85": "H113 0.97, Si61 1.68, Sn81 2.21", "Cl112": "Sn81 2.33", "H113": "O85 0.97"}, "bader_charges_e": {"Sn81": 2.49, "O85": -1.45, "Cl112": -0.53, "H113": 0.68, "sum over the atoms from the gas": 0.15}, "gap_eV": {"r²SCAN+rVV10": 4.6, "HSE06-D3(BJ)": 5.82}, "dipole_e_Å": -0.16}]}, "structures": {"about": "Positions in Å of the reacting groups and the atoms that hold them, with the vacuum along +z. The minima and saddles are r²SCAN+rVV10's. The slab is periodic in its plane, so two bonded atoms may be printed a cell apart.", "the path's start": "O57 5.12 10.95 11.60; Si61 7.49 14.12 11.84; O78 3.42 13.25 12.49; Sn81 5.03 12.29 13.01; O85 6.57 13.44 12.97; F111 4.88 11.12 14.52; Cl112 4.39 14.25 15.16; H113 3.87 15.04 14.28", "the saddle": "O57 5.16 11.06 11.53; Si61 7.48 14.15 11.83; O78 3.40 13.26 12.53; Sn81 4.95 12.24 13.06; O85 6.50 13.49 12.96; F111 4.77 10.82 14.36; Cl112 5.06 13.81 15.22; H113 6.03 14.03 14.24", "the path's end": "O57 5.31 11.16 11.60; Si61 7.51 14.19 11.77; O78 3.45 13.23 12.56; Sn81 4.83 12.07 13.24; O85 6.44 13.54 12.90; F111 3.95 10.47 14.00; Cl112 5.37 12.68 15.43; H113 6.63 13.82 13.81"}, "run_times": ["search for the lowest product with the learned potential PET-MAD and D3(BJ), 2 runs (113 atoms): 356 to 407 s each on 16 vCPUs (AMD EPYC, Intel Xeon).", "search for the step's paths with the learned potential PET-MAD and D3(BJ) (113 atoms): 2,689 s on 16 vCPUs (AMD EPYC).", "starts for a second search with the learned potential PET-MAD and D3(BJ) (113 atoms): 298 s on 8 vCPUs (AMD EPYC).", "searches for saddles and their ends with a learned potential, and not DFT (113 atoms): 40 s on one shared H100.", "single points on a second search's paths with the learned potential PET-MAD and D3(BJ) (113 atoms): 80 s on 4 vCPUs (AMD EPYC).", "first guesses at the step's saddles with the learned potential PET-MAD and D3(BJ) (113 atoms): 348 s on 16 vCPUs (AMD EPYC).", "relaxations with a learned potential, and not DFT (113 atoms): 58 s on one shared H100.", "checks of the proposed structures with the learned potential PET-MAD and D3(BJ) (113 atoms): 31 s on 8 vCPUs (AMD EPYC).", "single points of a molecule or a capped cluster in HSE06-D3(BJ), ωB97M-V, r²SCAN+rVV10, in a triple-zeta basis, in PySCF, 5 runs (2 to 13 atoms): 6 to 99 s each on 8 vCPUs (AMD EPYC).", "CCSD(T) of a molecule or a capped cluster in a triple-zeta basis, with MP2 in a quadruple-zeta one, in PySCF, 4 runs (11 to 13 atoms): 166 to 618 s each on 16 vCPUs (AMD EPYC).", "CCSD(T) of a molecule or a capped cluster in a triple-zeta basis, with MP2 in a quadruple-zeta one, in PySCF (2 atoms): 8 s on 8 vCPUs (AMD EPYC)."]}